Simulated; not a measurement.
{"formula": "LaRhIn5", "space_group": "P4/mmm", "property": "Raman spectrum", "method": {"name": "harmonic modes at Γ, from force constants by perturbation theory in r²SCAN", "program": "The DFT code, with our own scripts for the modes and their symmetries", "known_error": "In our tests on 8 metals, half of 23 measured Raman lines were met within 2.1%, but three were 13 to 15% off."}, "notes": ["The lines' areas aren't calculated.", "The k-points can move a metal's low modes far: in our tests a denser mesh raised one by half in one metal, and made a large imaginary one real in another."], "caution": "Some of these results are doubtful; see the notes after them.", "structure": {"cell": {"a": 4.704, "c": 7.646}, "sites": [["La", "1a", 0, 0, 0], ["Rh", "1b", 0, 0, 0.5], ["In", "1c", 0.5, 0.5, 0], ["In", "4i", 0, 0.5, 0.3084]], "relaxed_in": "r²SCAN", "starting_structure": "a calculated one from the Materials Project"}, "values": {"lines_allowed_by_symmetry": 4, "strongest_line_cm-1": null, "strongest_line_percent_of_area": null, "strongest_line_efficiency_1e-9_per_cm_per_sr": null, "total_efficiency_1e-9_per_cm_per_sr": null, "lines": [{"frequency_cm-1": 64, "symmetry": "Eg", "kinetic_energy_and_motion": "In 100%"}, {"frequency_cm-1": 130, "symmetry": "Eg", "kinetic_energy_and_motion": "In 100%"}, {"frequency_cm-1": 148, "symmetry": "B1g", "kinetic_energy_and_motion": "In 100%"}, {"frequency_cm-1": 165, "symmetry": "A1g", "kinetic_energy_and_motion": "In 100%"}], "optical_modes_by_where_symmetry_allows_them": {"Raman": "A1g + B1g + 2Eg", "infrared": "3A2u + 4Eu", "neither Raman nor infrared": "B2u"}}, "ground_state": {"method": "r²SCAN", "program": "dft", "energy_above_hull_meV_per_atom": 0, "magnetic_order": "none"}, "notes_on_the_results": {"notes": ["In r²SCAN the crystal has no gap, so any laser would be in resonance.", "A separate calculation of its harmonic spectrum, by frozen waves, found no imaginary mode at its own wavevectors."]}, "run_times": {"this_property": ["r²SCAN DFPT Γ-point phonons with their ground state (7 atoms, 512 k-points): 6.0 min on 16 vCPUs (AMD EPYC)."]}}